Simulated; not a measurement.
{"material": "amorphous Ta₀.₉La₀.₁O₂.₄ on 4H-SiC", "family": "amorphous insulators on GaN and silicon carbide", "design": {"channel": "4H-SiC", "host": "Ta", "guest": "La", "share": 0.1, "nitrogen": 0}, "what": "one periodic stack of amorphous Ta₀.₉La₀.₁O₂.₄ and 4H-SiC(0001), with two interfaces", "formula": "La3Ta25C120H24O79Si120", "method": "Quenched from the melt with the learned potential PET-MAD, and partly relaxed in r²SCAN with the channel's inner planes held. The barriers use this stack's line-up, HSE06 edges for the channel, and dielectric-dependent PBE0 edges for the vibrating glass. The channel is two mirrored halves, whose backs are capped with hydrogen and face each other across a gap.", "check_against_measurements": {"summary": "Barriers for holes were compared with 18 photoemission values from three groups, mostly of simple oxides on GaN. A change of insulator within one group's values was 0.63 eV off, against 1.03 eV for predicting no change, but among the metal oxides alone it was hardly better than predicting no change. Barriers for electrons failed the same check (1.6 eV off, no better than no change), and oxynitrides, the interface's own dipole and the other properties are unchecked.", "properties": {"barrier for holes": {"bar": "missed, with an error in a change of 0.63 eV, where 0.5 was allowed and predicting no change gives 1.03", "least_change_taken_as_resolved": "0.65 eV"}}, "failed": {"barrier for electrons": "an error in a change of 1.63 eV, against a bar of 0.50 and 1.60 for predicting no change"}}, "known_limit": "Against 12 measured cases on GaN and SiC, ten of this method's conduction edges were within about 0.8 eV, as often high as low. MgO's was about 3 eV too low, and that of an oxide of Al and Ti 1.5 eV too high. So a change in the barrier for electrons between insulators was no better than predicting none.", "caveats": ["By our own rule, a cell is partly crystallised if its cations' strongest Bragg peak is over half a perfect crystal's. Glassy ones have 0.15 to 0.4 of it, and some lie between.", "The hybrid's gaps of these glasses can miss those of real films by about 2 eV either way. Silica's is 9.9 eV against a measured 8.9 (Afanas'ev and Stesmans, 2000), and MgO's barriers on GaN are 2.3 eV for holes and 0.1 for electrons, against a measured 1.2 and 2.8 (Supardan and colleagues, 2019)."], "quench_ps": 13.8, "partly_crystallised": false, "strongest_bragg_peak_of_the_cations": 0.301, "barriers_ev": {"electrons": 0.016, "holes": 2.423}, "r2scan_gap_at_one_k_point_ev": 2.014, "largest_force_left_ev_angstrom": 0.07, "structure_from_learned_potential": {"lattice_angstrom": [[9.228, 5.328, 0.0], [-9.228, 5.328, 0.0], [0.0, 0.0, 45.475]], "sites_fractional": [["Si", 0.001, 0.5057, 0.6006], ["Si", 0.1679, 0.8395, 0.6045], ["Si", 0.9967, 0.0007, 0.6019], ["Si", 0.1638, 0.3362, 0.5997], ["Si", 0.3324, 0.6714, 0.6026], ["Si", 0.3295, 0.1722, 0.6024], ["Si", 0.4942, 0.5003, 0.6041], ["Si", 0.6655, 0.8329, 0.6012], ["Si", 0.4994, 0.0033, 0.604], ["Si", 0.6685, 0.3367, 0.6031], ["Si", 0.8269, 0.6654, 0.6028], ["Si", 0.8332, 0.1656, 0.6035], ["C", 0.1677, 0.6719, 0.5889], ["C", 0.3333, 0.0057, 0.5893], ["C", 0.1633, 0.1678, 0.5878], ["C", 0.3327, 0.5041, 0.5885], ["C", 0.4992, 0.836, 0.5892], ["C", 0.5002, 0.3366, 0.5899], ["C", 0.6615, 0.664, 0.5887], ["C", 0.831, 0.0008, 0.5881], ["C", 0.668, 0.1694, 0.59], ["C", 0.8325, 0.5027, 0.5884], ["C", 0.9966, 0.8326, 0.5898], ["C", 0.9961, 0.3349, 0.5886], ["Si", 0.1672, 0.6681, 0.5473], ["Si", 0.3333, 0.0011, 0.5478], ["Si", 0.1661, 0.1662, 0.5468], ["Si", 0.334, 0.5014, 0.5471], ["Si", 0.4996, 0.8338, 0.5475], ["Si", 0.5003, 0.3339, 0.5478], ["Si", 0.6655, 0.6656, 0.5473], ["Si", 0.8328, 0.0002, 0.547], ["Si", 0.6668, 0.167, 0.5479], ["Si", 0.8329, 0.5006, 0.5471], ["Si", 0.9994, 0.8329, 0.5478], ["Si", 0.9986, 0.3332, 0.547], ["C", 0.1667, 0.5, 0.5335], ["C", 0.3333, 0.8333, 0.5335], ["C", 0.1667, 1.0, 0.5335], ["C", 0.3333, 0.3333, 0.5335], ["C", 0.5, 0.6667, 0.5335], ["C", 0.5, 0.1667, 0.5335], ["C", 0.6667, 0.5, 0.5335], ["C", 0.8333, 0.8333, 0.5335], ["C", 0.6667, 1.0, 0.5335], ["C", 0.8333, 0.3333, 0.5335], ["C", 0.0, 0.6667, 0.5335], ["C", 0.0, 0.1667, 0.5335], ["Si", 0.1667, 0.5, 0.4919], ["Si", 0.3333, 0.8333, 0.4919], ["Si", 0.1667, 1.0, 0.4919], ["Si", 0.3333, 0.3333, 0.4919], ["Si", 0.5, 0.6667, 0.4919], ["Si", 0.5, 0.1667, 0.4919], ["Si", 0.6667, 0.5, 0.4919], ["Si", 0.8333, 0.8333, 0.4919], ["Si", 0.6667, 1.0, 0.4919], ["Si", 0.8333, 0.3333, 0.4919], ["Si", 0.0, 0.6667, 0.4919], ["Si", 0.0, 0.1667, 0.4919], ["C", 0.1667, 0.6667, 0.478], ["C", 0.3333, 0.0, 0.478], ["C", 0.1667, 0.1667, 0.478], ["C", 0.3333, 0.5, 0.478], ["C", 0.5, 0.8333, 0.478], ["C", 0.5, 0.3333, 0.478], ["C", 0.6667, 0.6667, 0.478], ["C", 0.8333, 0.0, 0.478], ["C", 0.6667, 0.1667, 0.478], ["C", 0.8333, 0.5, 0.478], ["C", 0.0, 0.8333, 0.478], ["C", 0.0, 0.3333, 0.478], ["Si", 0.1667, 0.6667, 0.4365], ["Si", 0.3333, 0.0, 0.4365], ["Si", 0.1667, 0.1667, 0.4365], ["Si", 0.3333, 0.5, 0.4365], ["Si", 0.5, 0.8333, 0.4365], ["Si", 0.5, 0.3333, 0.4365], ["Si", 0.6667, 0.6667, 0.4365], ["Si", 0.8333, 0.0, 0.4365], ["Si", 0.6667, 0.1667, 0.4365], ["Si", 0.8333, 0.5, 0.4365], ["Si", 0.0, 0.8333, 0.4365], ["Si", 0.0, 0.3333, 0.4365], ["C", 1.0, 0.5, 0.4228], ["C", 0.1667, 0.8333, 0.4228], ["C", 0.0, 0.0, 0.4228], ["C", 0.1667, 0.3333, 0.4228], ["C", 0.3333, 0.6667, 0.4228], ["C", 0.3333, 0.1667, 0.4228], ["C", 0.5, 0.5, 0.4228], ["C", 0.6667, 0.8333, 0.4228], ["C", 0.5, 1.0, 0.4228], ["C", 0.6667, 0.3333, 0.4228], ["C", 0.8333, 0.6667, 0.4228], ["C", 0.8333, 0.1667, 0.4228], ["Si", 1.0, 0.5, 0.3812], ["Si", 0.1667, 0.8333, 0.3812], ["Si", 0.0, 0.0, 0.3812], ["Si", 0.1667, 0.3333, 0.3812], ["Si", 0.3333, 0.6667, 0.3812], ["Si", 0.3333, 0.1667, 0.3812], ["Si", 0.5, 0.5, 0.3812], ["Si", 0.6667, 0.8333, 0.3812], ["Si", 0.5, 1.0, 0.3812], ["Si", 0.6667, 0.3333, 0.3812], ["Si", 0.8333, 0.6667, 0.3812], ["Si", 0.8333, 0.1667, 0.3812], ["C", 0.1667, 0.6667, 0.3673], ["C", 0.3333, 0.0, 0.3673], ["C", 0.1667, 0.1667, 0.3673], ["C", 0.3333, 0.5, 0.3673], ["C", 0.5, 0.8333, 0.3673], ["C", 0.5, 0.3333, 0.3673], ["C", 0.6667, 0.6667, 0.3673], ["C", 0.8333, 0.0, 0.3673], ["C", 0.6667, 0.1667, 0.3673], ["C", 0.8333, 0.5, 0.3673], ["C", 0.0, 0.8333, 0.3673], ["C", 0.0, 0.3333, 0.3673], ["H", 0.1667, 0.6667, 0.3438], ["H", 0.3333, 0.0, 0.3438], ["H", 0.1667, 0.1667, 0.3438], ["H", 0.3333, 0.5, 0.3438], ["H", 0.5, 0.8333, 0.3438], ["H", 0.5, 0.3333, 0.3438], ["H", 0.6667, 0.6667, 0.3438], ["H", 0.8333, 0.0, 0.3438], ["H", 0.6667, 0.1667, 0.3438], ["H", 0.8333, 0.5, 0.3438], ["H", 0.0, 0.8333, 0.3438], ["H", 0.0, 0.3333, 0.3438], ["Si", 0.0035, 0.5027, 0.9996], ["Si", 0.167, 0.8351, 0.0005], ["Si", 0.0024, 0.0028, 0.001], ["Si", 0.1675, 0.3373, 0.9997], ["Si", 0.3339, 0.6712, 0.9996], ["Si", 0.3395, 0.173, 0.9989], ["Si", 0.5029, 0.5046, 0.9999], ["Si", 0.6674, 0.8337, 0.9993], ["Si", 0.5028, 0.0019, 0.9981], ["Si", 0.6676, 0.3378, 0.0], ["Si", 0.8345, 0.6704, 0.0008], ["Si", 0.8354, 0.171, 0.9994], ["C", 0.1675, 0.6691, 0.014], ["C", 0.335, 0.0025, 0.0127], ["C", 0.17, 0.1709, 0.0131], ["C", 0.3345, 0.5037, 0.013], ["C", 0.5014, 0.835, 0.0134], ["C", 0.502, 0.3381, 0.0144], ["C", 0.6683, 0.6693, 0.0144], ["C", 0.8339, 0.003, 0.013], ["C", 0.6684, 0.1697, 0.0131], ["C", 0.8368, 0.5035, 0.0132], ["C", 0.0018, 0.8358, 0.0146], ["C", 0.0009, 0.3358, 0.0141], ["Si", 0.1668, 0.667, 0.0554], ["Si", 0.3338, 0.0006, 0.0547], ["Si", 0.1676, 0.1677, 0.055], ["Si", 0.3336, 0.5007, 0.0549], ["Si", 0.5002, 0.8336, 0.0549], ["Si", 0.5002, 0.3341, 0.0553], ["Si", 0.6667, 0.667, 0.0555], ["Si", 0.833, 0.0005, 0.055], ["Si", 0.6668, 0.1669, 0.0548], ["Si", 0.834, 0.5004, 0.0551], ["Si", 0.0004, 0.8337, 0.0557], ["Si", 0.9999, 0.3337, 0.0553], ["C", 0.1667, 0.5, 0.0691], ["C", 0.3333, 0.8333, 0.0691], ["C", 0.1667, 1.0, 0.0691], ["C", 0.3333, 0.3333, 0.0691], ["C", 0.5, 0.6667, 0.0691], ["C", 0.5, 0.1667, 0.0691], ["C", 0.6667, 0.5, 0.0691], ["C", 0.8333, 0.8333, 0.0691], ["C", 0.6667, 1.0, 0.0691], ["C", 0.8333, 0.3333, 0.0691], ["C", 0.0, 0.6667, 0.0691], ["C", 0.0, 0.1667, 0.0691], ["Si", 0.1667, 0.5, 0.1107], ["Si", 0.3333, 0.8333, 0.1107], ["Si", 0.1667, 1.0, 0.1107], ["Si", 0.3333, 0.3333, 0.1107], ["Si", 0.5, 0.6667, 0.1107], ["Si", 0.5, 0.1667, 0.1107], ["Si", 0.6667, 0.5, 0.1107], ["Si", 0.8333, 0.8333, 0.1107], ["Si", 0.6667, 1.0, 0.1107], ["Si", 0.8333, 0.3333, 0.1107], ["Si", 0.0, 0.6667, 0.1107], ["Si", 0.0, 0.1667, 0.1107], ["C", 0.1667, 0.6667, 0.1246], ["C", 0.3333, 0.0, 0.1246], ["C", 0.1667, 0.1667, 0.1246], ["C", 0.3333, 0.5, 0.1246], ["C", 0.5, 0.8333, 0.1246], ["C", 0.5, 0.3333, 0.1246], ["C", 0.6667, 0.6667, 0.1246], ["C", 0.8333, 0.0, 0.1246], ["C", 0.6667, 0.1667, 0.1246], ["C", 0.8333, 0.5, 0.1246], ["C", 0.0, 0.8333, 0.1246], ["C", 0.0, 0.3333, 0.1246], ["Si", 0.1667, 0.6667, 0.1661], ["Si", 0.3333, 0.0, 0.1661], ["Si", 0.1667, 0.1667, 0.1661], ["Si", 0.3333, 0.5, 0.1661], ["Si", 0.5, 0.8333, 0.1661], ["Si", 0.5, 0.3333, 0.1661], ["Si", 0.6667, 0.6667, 0.1661], ["Si", 0.8333, 0.0, 0.1661], ["Si", 0.6667, 0.1667, 0.1661], ["Si", 0.8333, 0.5, 0.1661], ["Si", 0.0, 0.8333, 0.1661], ["Si", 0.0, 0.3333, 0.1661], ["C", 1.0, 0.5, 0.1798], ["C", 0.1667, 0.8333, 0.1798], ["C", 0.0, 0.0, 0.1798], ["C", 0.1667, 0.3333, 0.1798], ["C", 0.3333, 0.6667, 0.1798], ["C", 0.3333, 0.1667, 0.1798], ["C", 0.5, 0.5, 0.1798], ["C", 0.6667, 0.8333, 0.1798], ["C", 0.5, 1.0, 0.1798], ["C", 0.6667, 0.3333, 0.1798], ["C", 0.8333, 0.6667, 0.1798], ["C", 0.8333, 0.1667, 0.1798], ["Si", 1.0, 0.5, 0.2215], ["Si", 0.1667, 0.8333, 0.2215], ["Si", 0.0, 0.0, 0.2215], ["Si", 0.1667, 0.3333, 0.2215], ["Si", 0.3333, 0.6667, 0.2215], ["Si", 0.3333, 0.1667, 0.2215], ["Si", 0.5, 0.5, 0.2215], ["Si", 0.6667, 0.8333, 0.2215], ["Si", 0.5, 1.0, 0.2215], ["Si", 0.6667, 0.3333, 0.2215], ["Si", 0.8333, 0.6667, 0.2215], ["Si", 0.8333, 0.1667, 0.2215], ["C", 0.1667, 0.6667, 0.2353], ["C", 0.3333, 0.0, 0.2353], ["C", 0.1667, 0.1667, 0.2353], ["C", 0.3333, 0.5, 0.2353], ["C", 0.5, 0.8333, 0.2353], ["C", 0.5, 0.3333, 0.2353], ["C", 0.6667, 0.6667, 0.2353], ["C", 0.8333, 0.0, 0.2353], ["C", 0.6667, 0.1667, 0.2353], ["C", 0.8333, 0.5, 0.2353], ["C", 0.0, 0.8333, 0.2353], ["C", 0.0, 0.3333, 0.2353], ["H", 0.1667, 0.6667, 0.2589], ["H", 0.3333, 0.0, 0.2589], ["H", 0.1667, 0.1667, 0.2589], ["H", 0.3333, 0.5, 0.2589], ["H", 0.5, 0.8333, 0.2589], ["H", 0.5, 0.3333, 0.2589], ["H", 0.6667, 0.6667, 0.2589], ["H", 0.8333, 0.0, 0.2589], ["H", 0.6667, 0.1667, 0.2589], ["H", 0.8333, 0.5, 0.2589], ["H", 0.0, 0.8333, 0.2589], ["H", 0.0, 0.3333, 0.2589], ["O", 0.6229, 0.5008, 0.9158], ["Ta", 0.5169, 0.3142, 0.9351], ["O", 0.0952, 0.1948, 0.6825], ["La", 0.5807, 0.9881, 0.917], ["O", 0.908, 0.6411, 0.6898], ["O", 0.5112, 0.515, 0.964], ["O", 0.988, 0.0078, 0.6374], ["Ta", 0.5499, 0.3614, 0.7156], ["O", 0.3662, 0.2629, 0.6952], ["O", 0.8755, 0.7255, 0.829], ["Ta", 0.2873, 0.3359, 0.6652], ["O", 0.5833, 0.8511, 0.7501], ["O", 0.1353, 0.9318, 0.7008], ["O", 0.666, 0.8214, 0.9637], ["O", 0.149, 0.8191, 0.9637], ["O", 0.9994, 0.5167, 0.6372], ["O", 0.5419, 0.189, 0.9133], ["Ta", 0.7634, 0.0969, 0.8457], ["O", 0.167, 0.6661, 0.6951], ["Ta", 0.118, 0.1588, 0.8201], ["Ta", 0.7473, 0.2249, 0.7187], ["Ta", 0.3593, 0.4788, 0.8273], ["O", 0.6752, 0.8197, 0.6368], ["O", 0.2419, 0.3244, 0.8562], ["O", 0.6914, 0.3561, 0.6394], ["O", 0.3167, 0.106, 0.8742], ["O", 0.3452, 0.3072, 0.914], ["O", 0.8516, 0.1863, 0.9627], ["Ta", 0.4316, 0.8993, 0.7454], ["O", 0.3221, 0.8319, 0.909], ["Ta", 0.3398, 0.6806, 0.6802], ["Ta", 0.4392, 0.1378, 0.8425], ["O", 0.1079, 0.9974, 0.9118], ["O", 0.8827, 0.3199, 0.8536], ["O", 0.9353, 0.147, 0.82], ["Ta", 0.7119, 0.526, 0.8404], ["La", 0.3483, 0.0284, 0.6708], ["O", 0.5899, 0.2264, 0.6949], ["O", 0.0811, 0.7159, 0.797], ["O", 0.7928, 0.2479, 0.76], ["O", 0.7831, 0.0284, 0.8794], ["O", 0.9456, 0.738, 0.7494], ["O", 0.3894, 0.8037, 0.7878], ["O", 0.3204, 0.1838, 0.8182], ["O", 0.8602, 0.3418, 0.9121], ["O", 0.3201, 0.1955, 0.6384], ["Ta", 0.6864, 0.7067, 0.6688], ["O", 0.8017, 0.6439, 0.6394], ["O", 0.6621, 0.347, 0.9647], ["O", 0.3611, 0.1912, 0.9637], ["O", 0.8386, 0.6861, 0.9648], ["O", 0.8771, 0.3681, 0.6905], ["Ta", 0.5933, 0.7904, 0.7887], ["O", 0.5098, 0.9982, 0.9631], ["O", 0.3171, 0.6205, 0.8352], ["O", 0.5358, 0.719, 0.6863], ["O", 0.0674, 0.0527, 0.8562], ["O", 0.7356, 0.4072, 0.7333], ["O", 0.6576, 0.9243, 0.8193], ["O", 0.5004, 0.0046, 0.6391], ["Ta", 0.9848, 0.8421, 0.9389], ["O", 0.1788, 0.853, 0.6394], ["Ta", 0.8546, 0.4868, 0.6634], ["O", 0.2136, 0.3514, 0.8012], ["O", 0.2898, 0.4868, 0.6881], ["O", 0.8362, 0.5511, 0.8732], ["O", 0.1519, 0.3409, 0.9639], ["Ta", 0.236, 0.7368, 0.8193], ["O", 0.126, 0.5202, 0.91], ["O", 0.426, 0.8673, 0.704], ["O", 0.836, 0.8727, 0.6854], ["O", 0.2963, 0.9137, 0.8357], ["O", 0.1691, 0.3433, 0.6352], ["Ta", 0.6513, 0.3053, 0.775], ["O", 0.4751, 0.4951, 0.6408], ["O", 0.2313, 0.8229, 0.7446], ["O", 0.3178, 0.679, 0.9635], ["O", 0.8251, 0.7967, 0.915], ["O", 0.5896, 0.3311, 0.85], ["O", 0.5312, 0.7248, 0.911], ["O", 0.6283, 0.5306, 0.6934], ["Ta", 0.9453, 0.7926, 0.7891], ["O", 0.0174, 0.5011, 0.9631], ["O", 0.764, 0.7845, 0.7819], ["O", 0.5793, 0.0768, 0.8562], ["Ta", 0.6331, 0.6705, 0.9332], ["O", 0.5574, 0.5586, 0.844], ["O", 0.1013, 0.6345, 0.8534], ["Ta", 0.0677, 0.7576, 0.7164], ["Ta", 0.9116, 0.0685, 0.6693], ["O", 0.796, 0.0957, 0.7015], ["O", 0.4735, 0.5907, 0.7927], ["Ta", 0.9564, 0.4695, 0.8801], ["O", 0.5534, 0.1635, 0.802], ["O", 0.5382, 0.1, 0.743], ["O", 0.0502, 0.2317, 0.909], ["O", 0.3306, 0.6777, 0.6393], ["O", 0.0318, 0.7094, 0.9155], ["O", 0.0034, 0.9895, 0.9653], ["O", 0.8472, 0.1551, 0.6397], ["La", 0.0797, 0.8453, 0.8699], ["Ta", 0.1981, 0.6969, 0.9341], ["O", 0.4987, 0.3331, 0.7564], ["Ta", 0.0018, 0.3298, 0.9381], ["Ta", 0.1899, 0.1891, 0.892], ["O", 0.0611, 0.9901, 0.7939], ["O", 0.7357, 0.4699, 0.8005]]}, "structure_after_r2scan": {"lattice_angstrom": [[9.228, 5.328, 0.0], [-9.228, 5.328, 0.0], [0.0, 0.0, 45.475]], "sites_fractional": [["Si", 0.0017, 0.5025, 0.6005], ["Si", 0.167, 0.8356, 0.6043], ["Si", 0.9973, 0.9976, 0.6015], ["Si", 0.1639, 0.3335, 0.5998], ["Si", 0.3328, 0.6681, 0.6023], ["Si", 0.3293, 0.1683, 0.6021], ["Si", 0.4936, 0.4964, 0.6039], ["Si", 0.6668, 0.8301, 0.6019], ["Si", 0.4996, 0.0004, 0.6042], ["Si", 0.6685, 0.3336, 0.6031], ["Si", 0.8274, 0.6626, 0.6026], ["Si", 0.8338, 0.1627, 0.6034], ["C", 0.1679, 0.6691, 0.5888], ["C", 0.333, 0.0024, 0.5894], ["C", 0.1635, 0.1656, 0.5878], ["C", 0.3324, 0.5013, 0.5884], ["C", 0.5005, 0.8336, 0.5895], ["C", 0.5003, 0.3335, 0.5899], ["C", 0.6615, 0.6615, 0.5889], ["C", 0.8312, 0.9979, 0.5882], ["C", 0.668, 0.1666, 0.5901], ["C", 0.8328, 0.5, 0.5884], ["C", 0.9968, 0.8299, 0.5896], ["C", 0.9967, 0.3325, 0.5886], ["Si", 0.1673, 0.6676, 0.5473], ["Si", 0.3333, 0.0005, 0.5478], ["Si", 0.1661, 0.1659, 0.5467], ["Si", 0.3339, 0.5008, 0.5471], ["Si", 0.5001, 0.8335, 0.5476], ["Si", 0.5004, 0.3334, 0.5477], ["Si", 0.6653, 0.6652, 0.5473], ["Si", 0.8326, 0.9996, 0.5471], ["Si", 0.6669, 0.1665, 0.5479], ["Si", 0.833, 0.5001, 0.547], ["Si", 0.9994, 0.8323, 0.5477], ["Si", 0.9988, 0.3327, 0.547], ["C", 0.1667, 0.5, 0.5335], ["C", 0.3333, 0.8333, 0.5335], ["C", 0.1667, 1.0, 0.5335], ["C", 0.3333, 0.3333, 0.5335], ["C", 0.5, 0.6667, 0.5335], ["C", 0.5, 0.1667, 0.5335], ["C", 0.6667, 0.5, 0.5335], ["C", 0.8333, 0.8333, 0.5335], ["C", 0.6667, 1.0, 0.5335], ["C", 0.8333, 0.3333, 0.5335], ["C", 0.0, 0.6667, 0.5335], ["C", 0.0, 0.1667, 0.5335], ["Si", 0.1667, 0.5, 0.4919], ["Si", 0.3333, 0.8333, 0.4919], ["Si", 0.1667, 1.0, 0.4919], ["Si", 0.3333, 0.3333, 0.4919], ["Si", 0.5, 0.6667, 0.4919], ["Si", 0.5, 0.1667, 0.4919], ["Si", 0.6667, 0.5, 0.4919], ["Si", 0.8333, 0.8333, 0.4919], ["Si", 0.6667, 1.0, 0.4919], ["Si", 0.8333, 0.3333, 0.4919], ["Si", 0.0, 0.6667, 0.4919], ["Si", 0.0, 0.1667, 0.4919], ["C", 0.1667, 0.6667, 0.478], ["C", 0.3333, 0.0, 0.478], ["C", 0.1667, 0.1667, 0.478], ["C", 0.3333, 0.5, 0.478], ["C", 0.5, 0.8333, 0.478], ["C", 0.5, 0.3333, 0.478], ["C", 0.6667, 0.6667, 0.478], ["C", 0.8333, 0.0, 0.478], ["C", 0.6667, 0.1667, 0.478], ["C", 0.8333, 0.5, 0.478], ["C", 0.0, 0.8333, 0.478], ["C", 0.0, 0.3333, 0.478], ["Si", 0.1667, 0.6667, 0.4365], ["Si", 0.3333, 0.0, 0.4365], ["Si", 0.1667, 0.1667, 0.4365], ["Si", 0.3333, 0.5, 0.4365], ["Si", 0.5, 0.8333, 0.4365], ["Si", 0.5, 0.3333, 0.4365], ["Si", 0.6667, 0.6667, 0.4365], ["Si", 0.8333, 0.0, 0.4365], ["Si", 0.6667, 0.1667, 0.4365], ["Si", 0.8333, 0.5, 0.4365], ["Si", 0.0, 0.8333, 0.4365], ["Si", 0.0, 0.3333, 0.4365], ["C", 1.0, 0.5, 0.4228], ["C", 0.1667, 0.8333, 0.4228], ["C", 0.0, 0.0, 0.4228], ["C", 0.1667, 0.3333, 0.4228], ["C", 0.3333, 0.6667, 0.4228], ["C", 0.3333, 0.1667, 0.4228], ["C", 0.5, 0.5, 0.4228], ["C", 0.6667, 0.8333, 0.4228], ["C", 0.5, 1.0, 0.4228], ["C", 0.6667, 0.3333, 0.4228], ["C", 0.8333, 0.6667, 0.4228], ["C", 0.8333, 0.1667, 0.4228], ["Si", 1.0, 0.5, 0.3812], ["Si", 0.1667, 0.8333, 0.3812], ["Si", 0.0, 0.0, 0.3812], ["Si", 0.1667, 0.3333, 0.3812], ["Si", 0.3333, 0.6667, 0.3812], ["Si", 0.3333, 0.1667, 0.3812], ["Si", 0.5, 0.5, 0.3812], ["Si", 0.6667, 0.8333, 0.3812], ["Si", 0.5, 1.0, 0.3812], ["Si", 0.6667, 0.3333, 0.3812], ["Si", 0.8333, 0.6667, 0.3812], ["Si", 0.8333, 0.1667, 0.3812], ["C", 0.1667, 0.6667, 0.3673], ["C", 0.3333, 0.0, 0.3673], ["C", 0.1667, 0.1667, 0.3673], ["C", 0.3333, 0.5, 0.3673], ["C", 0.5, 0.8333, 0.3673], ["C", 0.5, 0.3333, 0.3673], ["C", 0.6667, 0.6667, 0.3673], ["C", 0.8333, 0.0, 0.3673], ["C", 0.6667, 0.1667, 0.3673], ["C", 0.8333, 0.5, 0.3673], ["C", 0.0, 0.8333, 0.3673], ["C", 0.0, 0.3333, 0.3673], ["H", 0.1667, 0.6667, 0.3438], ["H", 0.3333, 0.0, 0.3438], ["H", 0.1667, 0.1667, 0.3438], ["H", 0.3333, 0.5, 0.3438], ["H", 0.5, 0.8333, 0.3438], ["H", 0.5, 0.3333, 0.3438], ["H", 0.6667, 0.6667, 0.3438], ["H", 0.8333, 0.0, 0.3438], ["H", 0.6667, 0.1667, 0.3438], ["H", 0.8333, 0.5, 0.3438], ["H", 0.0, 0.8333, 0.3438], ["H", 0.0, 0.3333, 0.3438], ["Si", 0.0022, 0.4983, 0.9999], ["Si", 0.1657, 0.8316, 0.0009], ["Si", 0.0016, 0.9995, 0.0012], ["Si", 0.1674, 0.3335, 0.0003], ["Si", 0.3329, 0.6684, 0.0], ["Si", 0.339, 0.1699, 0.9991], ["Si", 0.5017, 0.5012, 0.0002], ["Si", 0.6659, 0.8303, 0.9995], ["Si", 0.5023, 0.9991, 0.9984], ["Si", 0.6669, 0.3348, 0.0002], ["Si", 0.8327, 0.6668, 0.0014], ["Si", 0.8347, 0.1673, 1.0], ["C", 0.1662, 0.6659, 0.0141], ["C", 0.3342, 0.9996, 0.0126], ["C", 0.1694, 0.1675, 0.0132], ["C", 0.3338, 0.5012, 0.0131], ["C", 0.5007, 0.8326, 0.0134], ["C", 0.5014, 0.3353, 0.0145], ["C", 0.667, 0.6664, 0.0146], ["C", 0.8331, 0.9996, 0.013], ["C", 0.6679, 0.1672, 0.0131], ["C", 0.836, 0.5004, 0.0132], ["C", 0.0008, 0.8329, 0.0148], ["C", 0.0005, 0.3326, 0.0142], ["Si", 0.1664, 0.6664, 0.0555], ["Si", 0.3336, 1.0, 0.0547], ["Si", 0.1675, 0.1669, 0.0551], ["Si", 0.3335, 0.5003, 0.0551], ["Si", 0.5, 0.8331, 0.055], ["Si", 0.5001, 0.3336, 0.0554], ["Si", 0.6664, 0.6664, 0.0556], ["Si", 0.8328, 0.9998, 0.0551], ["Si", 0.6667, 0.1665, 0.0549], ["Si", 0.8339, 0.4999, 0.0552], ["Si", 0.0002, 0.8332, 0.0558], ["Si", 0.9998, 0.3332, 0.0555], ["C", 0.1667, 0.5, 0.0691], ["C", 0.3333, 0.8333, 0.0691], ["C", 0.1667, 1.0, 0.0691], ["C", 0.3333, 0.3333, 0.0691], ["C", 0.5, 0.6667, 0.0691], ["C", 0.5, 0.1667, 0.0691], ["C", 0.6667, 0.5, 0.0691], ["C", 0.8333, 0.8333, 0.0691], ["C", 0.6667, 1.0, 0.0691], ["C", 0.8333, 0.3333, 0.0691], ["C", 0.0, 0.6667, 0.0691], ["C", 0.0, 0.1667, 0.0691], ["Si", 0.1667, 0.5, 0.1107], ["Si", 0.3333, 0.8333, 0.1107], ["Si", 0.1667, 1.0, 0.1107], ["Si", 0.3333, 0.3333, 0.1107], ["Si", 0.5, 0.6667, 0.1107], ["Si", 0.5, 0.1667, 0.1107], ["Si", 0.6667, 0.5, 0.1107], ["Si", 0.8333, 0.8333, 0.1107], ["Si", 0.6667, 1.0, 0.1107], ["Si", 0.8333, 0.3333, 0.1107], ["Si", 0.0, 0.6667, 0.1107], ["Si", 0.0, 0.1667, 0.1107], ["C", 0.1667, 0.6667, 0.1246], ["C", 0.3333, 0.0, 0.1246], ["C", 0.1667, 0.1667, 0.1246], ["C", 0.3333, 0.5, 0.1246], ["C", 0.5, 0.8333, 0.1246], ["C", 0.5, 0.3333, 0.1246], ["C", 0.6667, 0.6667, 0.1246], ["C", 0.8333, 0.0, 0.1246], ["C", 0.6667, 0.1667, 0.1246], ["C", 0.8333, 0.5, 0.1246], ["C", 0.0, 0.8333, 0.1246], ["C", 0.0, 0.3333, 0.1246], ["Si", 0.1667, 0.6667, 0.1661], ["Si", 0.3333, 0.0, 0.1661], ["Si", 0.1667, 0.1667, 0.1661], ["Si", 0.3333, 0.5, 0.1661], ["Si", 0.5, 0.8333, 0.1661], ["Si", 0.5, 0.3333, 0.1661], ["Si", 0.6667, 0.6667, 0.1661], ["Si", 0.8333, 0.0, 0.1661], ["Si", 0.6667, 0.1667, 0.1661], ["Si", 0.8333, 0.5, 0.1661], ["Si", 0.0, 0.8333, 0.1661], ["Si", 0.0, 0.3333, 0.1661], ["C", 1.0, 0.5, 0.1798], ["C", 0.1667, 0.8333, 0.1798], ["C", 0.0, 0.0, 0.1798], ["C", 0.1667, 0.3333, 0.1798], ["C", 0.3333, 0.6667, 0.1798], ["C", 0.3333, 0.1667, 0.1798], ["C", 0.5, 0.5, 0.1798], ["C", 0.6667, 0.8333, 0.1798], ["C", 0.5, 1.0, 0.1798], ["C", 0.6667, 0.3333, 0.1798], ["C", 0.8333, 0.6667, 0.1798], ["C", 0.8333, 0.1667, 0.1798], ["Si", 1.0, 0.5, 0.2215], ["Si", 0.1667, 0.8333, 0.2215], ["Si", 0.0, 0.0, 0.2215], ["Si", 0.1667, 0.3333, 0.2215], ["Si", 0.3333, 0.6667, 0.2215], ["Si", 0.3333, 0.1667, 0.2215], ["Si", 0.5, 0.5, 0.2215], ["Si", 0.6667, 0.8333, 0.2215], ["Si", 0.5, 1.0, 0.2215], ["Si", 0.6667, 0.3333, 0.2215], ["Si", 0.8333, 0.6667, 0.2215], ["Si", 0.8333, 0.1667, 0.2215], ["C", 0.1667, 0.6667, 0.2353], ["C", 0.3333, 0.0, 0.2353], ["C", 0.1667, 0.1667, 0.2353], ["C", 0.3333, 0.5, 0.2353], ["C", 0.5, 0.8333, 0.2353], ["C", 0.5, 0.3333, 0.2353], ["C", 0.6667, 0.6667, 0.2353], ["C", 0.8333, 0.0, 0.2353], ["C", 0.6667, 0.1667, 0.2353], ["C", 0.8333, 0.5, 0.2353], ["C", 0.0, 0.8333, 0.2353], ["C", 0.0, 0.3333, 0.2353], ["H", 0.1667, 0.6667, 0.2589], ["H", 0.3333, 0.0, 0.2589], ["H", 0.1667, 0.1667, 0.2589], ["H", 0.3333, 0.5, 0.2589], ["H", 0.5, 0.8333, 0.2589], ["H", 0.5, 0.3333, 0.2589], ["H", 0.6667, 0.6667, 0.2589], ["H", 0.8333, 0.0, 0.2589], ["H", 0.6667, 0.1667, 0.2589], ["H", 0.8333, 0.5, 0.2589], ["H", 0.0, 0.8333, 0.2589], ["H", 0.0, 0.3333, 0.2589], ["O", 0.6201, 0.4931, 0.9158], ["Ta", 0.5168, 0.3057, 0.9352], ["O", 0.094, 0.1869, 0.682], ["La", 0.5764, 0.9743, 0.918], ["O", 0.9077, 0.6342, 0.6894], ["O", 0.5084, 0.5086, 0.9642], ["O", 0.9904, 0.9997, 0.6372], ["Ta", 0.5465, 0.3495, 0.7162], ["O", 0.3643, 0.2537, 0.6951], ["O", 0.8767, 0.6936, 0.8301], ["Ta", 0.2905, 0.3295, 0.6645], ["O", 0.5849, 0.8325, 0.7503], ["O", 0.1396, 0.9178, 0.704], ["O", 0.6618, 0.8155, 0.9637], ["O", 0.1443, 0.8107, 0.9641], ["O", 0.0025, 0.5116, 0.6372], ["O", 0.5439, 0.1808, 0.9136], ["Ta", 0.7604, 0.0656, 0.8456], ["O", 0.1648, 0.65, 0.6941], ["Ta", 0.1133, 0.1209, 0.8192], ["Ta", 0.7437, 0.2117, 0.7173], ["Ta", 0.3538, 0.4418, 0.824], ["O", 0.6827, 0.8172, 0.6376], ["O", 0.2365, 0.2936, 0.854], ["O", 0.6908, 0.3511, 0.6396], ["O", 0.3187, 0.0807, 0.8743], ["O", 0.3445, 0.2885, 0.9121], ["O", 0.8529, 0.1801, 0.9632], ["Ta", 0.4308, 0.878, 0.746], ["O", 0.3094, 0.817, 0.9091], ["Ta", 0.3414, 0.6692, 0.6798], ["Ta", 0.4384, 0.1068, 0.8427], ["O", 0.1092, 0.9842, 0.9121], ["O", 0.8801, 0.2882, 0.8522], ["O", 0.9319, 0.1106, 0.8195], ["Ta", 0.7092, 0.4969, 0.8403], ["La", 0.3422, 0.0164, 0.6708], ["O", 0.5799, 0.2077, 0.6959], ["O", 0.0752, 0.6782, 0.7968], ["O", 0.7926, 0.2315, 0.7584], ["O", 0.7862, 0.0045, 0.8794], ["O", 0.9415, 0.7048, 0.7497], ["O", 0.3889, 0.7777, 0.7879], ["O", 0.3163, 0.1436, 0.8177], ["O", 0.8562, 0.3118, 0.9111], ["O", 0.3186, 0.1869, 0.6384], ["Ta", 0.6933, 0.7007, 0.6695], ["O", 0.8019, 0.6379, 0.6392], ["O", 0.6623, 0.3429, 0.9647], ["O", 0.3612, 0.1868, 0.9638], ["O", 0.8334, 0.6791, 0.9652], ["O", 0.8734, 0.3585, 0.6899], ["Ta", 0.589, 0.7619, 0.7882], ["O", 0.5096, 0.9942, 0.9633], ["O", 0.3001, 0.5749, 0.8323], ["O", 0.5394, 0.7111, 0.6858], ["O", 0.0688, 0.0231, 0.8561], ["O", 0.7308, 0.3906, 0.7332], ["O", 0.6521, 0.8878, 0.8202], ["O", 0.499, 0.0012, 0.6394], ["Ta", 0.979, 0.8334, 0.9395], ["O", 0.1753, 0.8449, 0.6393], ["Ta", 0.8563, 0.4811, 0.6627], ["O", 0.2128, 0.3079, 0.7982], ["O", 0.2931, 0.4779, 0.6888], ["O", 0.8287, 0.515, 0.8737], ["O", 0.1543, 0.3339, 0.9642], ["Ta", 0.2305, 0.7035, 0.819], ["O", 0.1182, 0.5049, 0.9108], ["O", 0.4238, 0.8516, 0.7043], ["O", 0.8416, 0.8659, 0.6862], ["O", 0.2994, 0.882, 0.8359], ["O", 0.1694, 0.3392, 0.6355], ["Ta", 0.6463, 0.2775, 0.7746], ["O", 0.4723, 0.4856, 0.6407], ["O", 0.2283, 0.7903, 0.7456], ["O", 0.3151, 0.6739, 0.9638], ["O", 0.8201, 0.7911, 0.9159], ["O", 0.5868, 0.3018, 0.8497], ["O", 0.5243, 0.7139, 0.9114], ["O", 0.6278, 0.5209, 0.6939], ["Ta", 0.9375, 0.7543, 0.7897], ["O", 0.0168, 0.4923, 0.9631], ["O", 0.7563, 0.7465, 0.7828], ["O", 0.578, 0.0463, 0.8572], ["Ta", 0.6286, 0.6618, 0.9337], ["O", 0.5514, 0.5263, 0.8415], ["O", 0.1002, 0.6075, 0.8538], ["Ta", 0.0691, 0.7387, 0.7172], ["Ta", 0.9119, 0.06, 0.6685], ["O", 0.7913, 0.0827, 0.7001], ["O", 0.4646, 0.5616, 0.7901], ["Ta", 0.9504, 0.4371, 0.8791], ["O", 0.5605, 0.1387, 0.8027], ["O", 0.5345, 0.079, 0.7444], ["O", 0.0562, 0.221, 0.9091], ["O", 0.333, 0.6709, 0.639], ["O", 0.0224, 0.6962, 0.917], ["O", 0.0023, 0.9841, 0.9654], ["O", 0.85, 0.1517, 0.6395], ["La", 0.1004, 0.8276, 0.8722], ["Ta", 0.1881, 0.6831, 0.9352], ["O", 0.4946, 0.3091, 0.7569], ["Ta", 0.0049, 0.3187, 0.9386], ["Ta", 0.1863, 0.1693, 0.8912], ["O", 0.0562, 0.9512, 0.7937], ["O", 0.7336, 0.4422, 0.8006]]}, "definitions": "The barrier for holes is the channel's valence edge less the insulator's, and that for electrons is the insulator's conduction edge less the channel's. By our own rule, the glass's valence edge passes over one filled level for every 20 anions, which in oxides usually puts it 0.2 to 0.7 eV under the highest, and with nitrogen can put it further. Its conduction edge passes over up to as many empty levels that are spread over fewer than ten atoms.", "run_times": ["r²SCAN and HSE06 on the channel's crystal (8 atoms): 8 s on 16 vCPUs (Intel Xeon).", "melt, quench and vibrations of the glass with PET-MAD, 6 runs (102 atoms): 1,970 to 2,643 s each on 4 vCPUs (AMD EPYC).", "r²SCAN relaxation of the glass in the DFT code, 6 runs (102 atoms): 142 to 890 s each on 16 vCPUs (AMD EPYC, Intel Xeon).", "levels of the glass in the DFT code, once with HSE06 and twice with dielectric-dependent PBE0, 6 runs (102 atoms): 246 to 553 s each on 16 vCPUs (AMD EPYC).", "melt and quench of the insulator on the channel with PET-MAD, 10 runs (275 atoms): 1,286 to 1,705 s each on 16 vCPUs (AMD EPYC).", "r²SCAN relaxation of the stack in the DFT code, 10 runs (371 atoms): 244 to 424 s each on 16 vCPUs (AMD EPYC, Intel Xeon)."]}